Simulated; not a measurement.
{"molecule": "ZrF4", "what": "How zirconium tetrafluoride ionises, takes up an electron and breaks into ions, in the gas", "formula": "F4Zr", "about": "Each species is calculated as one molecule in vacuum, in its lowest form found. Molecules are chosen to fill series, and some have never been made.", "series": ["The ions of MF4, in the gas", "The ions of ZrF3X, in the gas", "The ions of ZrX4, in the gas", "The ions of ZrH₄₋ₙFₙ, in the gas", "The ions of ZrMe₄₋ₙFₙ, in the gas", "The ions of ZrFₙ, in the gas", "The ions of ZrF₄₋ₙClₙ, in the gas", "The ions of ZrF₄₋ₙ(NH2)ₙ, in the gas", "The ions of ZrF₄₋ₙ(NMe2)ₙ, in the gas", "The ions of ZrF₄₋ₙ(OH)ₙ, in the gas", "Ions by the loss of F from MF4, in the gas", "Ions by the loss of F from ZrF3X, in the gas", "Ions by the loss of X from ZrF3X, in the gas", "Ions by the loss of X from ZrX4, in the gas", "Ions by the loss of F from ZrH₄₋ₙFₙ, in the gas", "Ions by the loss of F from ZrFₙ, in the gas", "Ions by the loss of F from ZrF₄₋ₙClₙ, in the gas", "Ions by the loss of F from ZrF₄₋ₙ(NMe2)ₙ, in the gas", "Ions by the loss of F from ZrF₄₋ₙ(OH)ₙ, in the gas"], "method": {"program": "PySCF 2.15.1, with density fitting. Our own code converges most of its orbitals, by direct minimisation, moves the atoms, and does some of its sums in a faster order.", "structures": "Relaxed in ωB97X-D3(BJ) and def2-TZVP (def2-SVP on C and H past 12 atoms), with core potentials beyond Kr, and with diffuse s and p functions for an anion. Differences of its forces gave the harmonic vibrations. Hirshfeld's charges and spins rest on spherical, spin-restricted Hartree–Fock atoms in their ground configurations, with fractional fillings.", "search": "A neutral's shapes, conformers and spins were searched with the learned potential OrbMol-v2, and then with DFT. Each ion was relaxed in its likely spins, first in def2-SVP, from the neutral's structure, from forms that the potential proposed and, with up to 8 atoms, from stretched and bent ones. It's the lowest form that any start reached, even if its bonds changed. Other isomers weren't searched for, and may lie lower.", "energies": "Differences of single points on those structures, with all electrons and scalar relativity (X2C), in x2c-TZVPPall with diffuse s, p and d functions (on H, x2c-TZVPall with a diffuse s). Each electronic state is the lowest found in ωB97X-D3(BJ), and the other methods start from it. Open shells are unrestricted, and so is a singlet where that was found to lower it. The main method is ωB97M-V, whose VV10 term is added after convergence, and B2GP-PLYP is a double hybrid. Each species has the spin that is lowest in ωB97M-V, unless all three other functionals put another lower. PBE0, and r²SCAN more so, tend to spread a hole or an extra electron too widely, which makes such ions too stable. An anion counts only if it holds its electron, in ωB97M-V and at its own structure, since the energy of one that doesn't depends on the basis.", "CCSD(T)": "On BHandHLYP's determinant of the same state, in x2c-QZVPPall with diffuse s to f functions (on H, x2c-TZVPPall with diffuse s and p). The empty orbitals are cut to the natural ones with fillings over about 10⁻⁴, and MP2 adds the rest. The valence is correlated, with the outer core of groups 1 to 12 and the filled d shell of groups 13 and 14. It isn't extrapolated to a complete basis.", "shared_terms": "Every method's value includes the same spin–orbit shift, from two-component X2C with Boettger's screening, in a split-valence basis, with 30% exact and 70% non-collinear Slater exchange, whose spin part is scaled where a transition metal's spin would otherwise change. In tests that scaling itself lowered a state by up to 0.14 eV (2% of an ionisation energy), and which states had it isn't recorded. The shift can also miss much of a degenerate level's lowering, which matters most in small radicals of heavy metals. Adiabatic values and thresholds are for 0 K, with the same unscaled zero-point energies. Vertical ones have none. An affinity is positive where the anion lies below the neutral.", "neutrals_whose_search_was_refined_in_PBE0-D3(BJ)_in_dft": ["ZrF4", "ZrF3"]}, "checks_against_measurements": ["On 24 measured vertical ionisation energies of transition metals' compounds (d⁰ and d¹⁰ halides and oxides, metallocenes and two carbonyls), ωB97M-V is off by a mean of 0.22 eV (2.3%), which passes the limit of 5% that was set beforehand, as do its trends. Its mean signed error is -0.7%, and its largest is 0.64 eV. Its differences between related molecules are 32% off, and 27 of the 30 that are clearly not zero have the right sign. The other methods' mean errors are PBE0-D3(BJ) 3.5% on 24, r²SCAN-D4 4.2% on 24, B2GP-PLYP-D3(BJ) 4.2% on 24, CCSD(T) 1.6% on 16.", "On 23 measured adiabatic ionisation energies of transition metals' compounds (small oxides, carbonyls, Cp compounds and three monofluorides), ωB97M-V is off by a mean of 0.22 eV (2.9%), which passes the limit of 5% that was set beforehand, as do its trends. It had no case like this one, so this counts as unchecked.", "On 36 measured adiabatic electron affinities of transition metals' compounds (mostly oxides and carbonyls, with only two halides), ωB97M-V is off by a mean of 0.20 eV (9.8%), which passes the limit of 12% that was set beforehand, as do its trends. It had no case like this one, so this counts as unchecked.", "On 14 measured vertical detachment energies (two thirds of them of metal halides' closed-shell anions), ωB97M-V is off by a mean of 0.13 eV (2.7%), but that is too few to judge. It gave no value for 1 more. Its mean signed error is -2.0%, and its largest is 0.22 eV. Its differences between related molecules are 17% off, and 5 of the 5 that are clearly not zero have the right sign. The other methods' mean errors are PBE0-D3(BJ) 11.1% on 14, r²SCAN-D4 15.0% on 14, B2GP-PLYP-D3(BJ) 5.4% on 14, CCSD(T) 1.2% on 14.", "On 16 measured thresholds of dissociative ionisation (of halomethanes, three hydrides and three carbonyls), ωB97M-V is off by a mean of 0.25 eV (2.1%), which passes the limit of 3% that was set beforehand, as do its trends. It had no case like this one, so this counts as unchecked.", "Vertical affinities and the other thresholds have no check of their own."], "check_of_the_search": "120 of these molecules, of up to 25 atoms, were drawn at random and calculated again from other starts, with twice the search. Of 63 main-group ones, 59 kept their ionisation energies and adiabatic affinity within 0.05 eV (about 0.5% of an ionisation energy), and in 1 a value changed by over 0.2 eV or only one search found the ion. Of 57 with a transition metal, 54 kept their ionisation energies and adiabatic affinity within 0.05 eV (about 0.5% of an ionisation energy), and in none a value changed by over 0.2 eV or only one search found the ion.", "check_in_a_second_code": "Psi4 1.11 repeated ωB97M-V's single points for 56 small molecules drawn at random, from its own first guess and with no search for the electronic state. Of 99 adiabatic ionisation energies and affinities, 88 agree within 0.02 eV (about 0.2% of an ionisation energy, or 1% of an affinity), and 9 differ by over 0.1 eV. In 8 of those Psi4's total energies are the higher, as they would be if it stopped in a higher state. The median difference is 0.3 meV. ", "ionisation": {"vertical_ionisation_energy": {"eV": {"ωB97M-V": 15.06, "PBE0-D3(BJ)": 14.48, "r²SCAN-D4": 13.85, "B2GP-PLYP-D3(BJ)": 15.05, "CCSD(T)": 15.37}, "agreement": "They agree on its sign, and span 1.52 eV (10% of ωB97M-V's).", "of_which_eV": {"spin–orbit": -0.01}}, "adiabatic_ionisation_energy": {"eV": {"ωB97M-V": 13.81, "PBE0-D3(BJ)": 13.65, "r²SCAN-D4": 13.46, "B2GP-PLYP-D3(BJ)": 14.03, "CCSD(T)": 14.13}, "agreement": "They agree on its sign, and span 0.67 eV (5% of ωB97M-V's).", "of_which_eV": {"zero-point": -0.02, "spin–orbit": 0.0}}, "the_ion's_relaxation_from_the_neutral's_structure_in_ωB97M-V_eV": -1.25, "the_orbital_that_is_emptied_in_ωB97M-V": {"percent_on": {"F 2p": 99}, "rms_radius_Å": 1.9, "without_that_electron_it_is_a": "doublet"}}, "attachment": {"adiabatic_electron_affinity": {"eV": {"ωB97M-V": 0.55, "PBE0-D3(BJ)": 0.55, "r²SCAN-D4": 0.57, "B2GP-PLYP-D3(BJ)": 0.55, "CCSD(T)": 0.55}, "agreement": "They agree on its sign, and span 0.02 eV (4% of ωB97M-V's).", "of_which_eV": {"zero-point": 0.04, "spin–orbit": 0.0}}, "anion's_vertical_detachment_energy": {"eV": {"ωB97M-V": 1.81, "PBE0-D3(BJ)": 1.89, "r²SCAN-D4": 1.83, "B2GP-PLYP-D3(BJ)": 1.83, "CCSD(T)": 1.84}, "agreement": "They agree on its sign, and span 0.08 eV (4% of ωB97M-V's).", "of_which_eV": {"spin–orbit": 0.0}}, "the_extra_electron's_orbital_in_the_relaxed_anion_in_ωB97M-V": {"percent_on": {"Zr 4d": 58, "Zr 5s": 33, "F 2p": 6}, "rms_radius_Å": 1.8, "without_that_electron_it_is_a": "singlet"}, "notes": ["At the neutral's structure, ZrF4⁻ isn't bound in these calculations, so no vertical affinity is given."]}, "breaking": {"a_threshold_is": "The least energy that an electron has to bring, for two parts at rest in their lowest forms. An ion can appear later than that, since no barrier or rate of breaking is calculated, and attachment happens only at the molecule's resonances, which aren't calculated either. A negative threshold means that the step gives out energy. To break a bond into neutrals or an ion pair, an electron usually has to excite the molecule first, which can take several eV more than the energy given. Only the breaks that are listed were calculated, and another, such as one within a ligand or the loss of H2 or HX, may need less.", "breaks": [{"parts": [{"species": "ZrF3", "name": "zirconium trifluoride", "spins": {"ZrF3": "doublet", "ZrF3⁺": "singlet", "ZrF3⁻": "singlet"}, "in_ωB97M-V_eV": {"adiabatic ionisation energy": 7.88, "adiabatic electron affinity": 1.01}}, {"species": "F", "name": "fluorine atom", "spins": {"F": "doublet", "F⁺": "triplet", "F⁻": "singlet"}, "in_ωB97M-V_eV": {"adiabatic ionisation energy": 17.43, "adiabatic electron affinity": 3.34}}], "thresholds": [{"bond dissociation energy at 0 K": "ZrF4 → ZrF3 + F", "eV": {"ωB97M-V": 6.71, "PBE0-D3(BJ)": 6.57, "r²SCAN-D4": 6.71, "B2GP-PLYP-D3(BJ)": 6.71, "CCSD(T)": 6.75}, "agreement": "They agree on its sign, and span 0.18 eV (3% of ωB97M-V's).", "of_which_eV": {"zero-point": -0.08, "spin–orbit": 0.0}}, {"dissociative ionisation": "e⁻ + ZrF4 → ZrF3⁺ + F + 2 e⁻", "eV": {"ωB97M-V": 14.59, "PBE0-D3(BJ)": 14.49, "r²SCAN-D4": 14.56, "B2GP-PLYP-D3(BJ)": 14.65, "CCSD(T)": 14.69}, "agreement": "They agree on its sign, and span 0.20 eV (1% of ωB97M-V's).", "of_which_eV": {"zero-point": -0.05, "spin–orbit": 0.0}, "dissociation_energy_of_ZrF4⁺_into_these_in_ωB97M-V_eV": 0.79}, {"dissociative ionisation": "e⁻ + ZrF4 → ZrF3 + F⁺ + 2 e⁻", "eV": {"ωB97M-V": 24.14, "PBE0-D3(BJ)": 24.01, "r²SCAN-D4": 24.23, "B2GP-PLYP-D3(BJ)": 24.08, "CCSD(T)": 24.08}, "agreement": "They agree on its sign, and span 0.22 eV (1% of ωB97M-V's).", "of_which_eV": {"zero-point": -0.08, "spin–orbit": 0.0}, "dissociation_energy_of_ZrF4⁺_into_these_in_ωB97M-V_eV": 10.33}, {"dissociative attachment": "e⁻ + ZrF4 → ZrF3⁻ + F", "eV": {"ωB97M-V": 5.7, "PBE0-D3(BJ)": 5.68, "r²SCAN-D4": 5.88, "B2GP-PLYP-D3(BJ)": 5.69, "CCSD(T)": 5.63}, "agreement": "They agree on its sign, and span 0.25 eV (4% of ωB97M-V's).", "of_which_eV": {"zero-point": -0.09, "spin–orbit": 0.0}, "dissociation_energy_of_ZrF4⁻_into_these_in_ωB97M-V_eV": 6.25}, {"dissociative attachment": "e⁻ + ZrF4 → ZrF3 + F⁻", "eV": {"ωB97M-V": 3.37, "PBE0-D3(BJ)": 3.35, "r²SCAN-D4": 3.42, "B2GP-PLYP-D3(BJ)": 3.35, "CCSD(T)": 3.41}, "agreement": "They agree on its sign, and span 0.07 eV (2% of ωB97M-V's).", "of_which_eV": {"zero-point": -0.08, "spin–orbit": 0.0}, "dissociation_energy_of_ZrF4⁻_into_these_in_ωB97M-V_eV": 3.93}, {"ion pair": "e⁻ + ZrF4 → ZrF3⁺ + F⁻ + e⁻", "eV": {"ωB97M-V": 11.26, "PBE0-D3(BJ)": 11.27, "r²SCAN-D4": 11.28, "B2GP-PLYP-D3(BJ)": 11.29, "CCSD(T)": 11.34}, "agreement": "They agree on its sign, and span 0.08 eV (1% of ωB97M-V's).", "of_which_eV": {"zero-point": -0.05, "spin–orbit": 0.0}}]}], "notes": ["In ωB97M-V the lowest dissociative ionisation here is e⁻ + ZrF4 → ZrF3⁺ + F + 2 e⁻, at 14.59 eV. It's the lowest in the other methods too.", "In ωB97M-V the lowest dissociative attachment here is e⁻ + ZrF4 → ZrF3 + F⁻, at 3.37 eV. It's the lowest in the other methods too."]}, "structures": [{"species": "ZrF4", "spin": "singlet", "in_ωB97X-D3(BJ)": {"parts": [{"part": "Zr", "count": 1, "Hirshfeld_charge_e": 1.06}, {"part": "F", "count": 4, "distances_Å": {"Zr–F": 1.9}, "Hirshfeld_charge_e": -0.27}], "angles_degrees": {"F–Zr–F": [109, 110]}, "zero_point_energy_eV": 0.221, "harmonic_wavenumbers_cm⁻¹": "161 164 172 177 178 676 681 681 682", "atoms_Å": "Zr 0.000 0.000 0.000; F -0.245 1.362 -1.302; F 0.978 0.695 1.473; F 0.961 -1.448 -0.768; F -1.697 -0.609 0.597"}}, {"species": "ZrF4⁺", "spin": "doublet", "⟨S²⟩_in_ωB97M-V": 0.76, "starts_relaxed": {"by the learned potential": 20, "by DFT": 9}, "in_ωB97X-D3(BJ)": {"parts": [{"part": "Zr", "count": 1, "Hirshfeld_charge_e": 1.37, "Hirshfeld_spin": -0.02}, {"part": "F", "count": 2, "distances_Å": {"Zr–F": 1.842}, "Hirshfeld_charge_e": -0.18, "Hirshfeld_spin": 0.0}, {"part": "F", "count": 2, "distances_Å": {"Zr–F": 2.021}, "Hirshfeld_charge_e": -0.01, "Hirshfeld_spin": 0.51}], "angles_degrees": {"F–Zr–F": [59, 115, 118]}, "zero_point_energy_eV": 0.204, "harmonic_wavenumbers_cm⁻¹": "68 118 129 170 313 349 600 762 773", "atoms_Å": "Zr 0.000 0.000 0.000; F -0.246 1.335 -1.245; F 0.777 0.552 1.576; F 0.409 -1.863 -0.666; F -1.380 -1.470 0.085"}}, {"species": "ZrF4⁻", "spin": "doublet", "⟨S²⟩_in_ωB97M-V": 0.75, "starts_relaxed": {"by the learned potential": 20, "by DFT": 8}, "in_ωB97X-D3(BJ)": {"parts": [{"part": "Zr", "count": 1, "Hirshfeld_charge_e": 0.47, "Hirshfeld_spin": 0.91}, {"part": "F", "count": 4, "distances_Å": {"Zr–F": 1.987}, "Hirshfeld_charge_e": -0.37, "Hirshfeld_spin": 0.02}], "angles_degrees": {"F–Zr–F": [95, 145]}, "zero_point_energy_eV": 0.178, "harmonic_wavenumbers_cm⁻¹": "81 110 155 157 200 515 547 553 554", "atoms_Å": "Zr 0.000 0.000 0.000; F -0.556 1.707 -0.851; F 1.431 0.817 1.111; F 0.947 -1.727 -0.268; F -1.818 -0.802 0.008"}}], "run_times": ["ωB97X-D3(BJ) relaxations of a neutral species, with its vibrations, and its single points in four functionals and with spin–orbit coupling, and its ions at that structure, its Hartree–Fock orbitals and its dipole in small fields, in PySCF, 3 runs (1 to 5 atoms): 14 to 419 s each on 4 vCPUs (AMD EPYC).", "CCSD(T) in a quadruple-zeta basis, in PySCF, 11 runs (4 to 5 atoms): 46 to 780 s each on 16 vCPUs (AMD EPYC, Intel Xeon).", "search over the ions' shapes, conformers and spins, with the learned potential OrbMol-v2, 2 runs (4 to 5 atoms): 17 s each on 4 vCPUs (AMD EPYC).", "ωB97X-D3(BJ) relaxations of a cation, with its vibrations, and its single points in four functionals and with spin–orbit coupling, in PySCF, 3 runs (1 to 5 atoms): 10 to 886 s each on 4 vCPUs (AMD EPYC).", "ωB97X-D3(BJ) relaxations of an anion, with its vibrations, and its single points in four functionals and with spin–orbit coupling, in PySCF, 3 runs (1 to 5 atoms): 13 to 472 s each on 4 vCPUs (AMD EPYC).", "CCSD(T) in a quadruple-zeta basis, in PySCF, 3 runs (1 atoms): 7 to 8 s each on 4 vCPUs (AMD EPYC)."]}